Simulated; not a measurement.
{"formula": "LuVO4", "space_group": "I4_1/amd", "property": "point defect", "of": {"defect": "Mg on Lu's site"}, "method": {"name": "DD-RSH-CAM supercell at one k-point, with the atoms held where r²SCAN left them after a search in PBEsol, and corrected for its size", "program": "VASP 6.6.1, with our DFT code for the band gap and the permittivities, and pydefect 0.10.1 for the correction", "known_error": "Four deep acceptors' levels were 0.4 to 1.2 eV deeper than measured."}, "notes": ["Charges from +1 to −1 were calculated, in a supercell of 72 atoms whose images lie 9.9 Å apart. There, at one mean-value k-point, away from Γ, VASP relaxed seven defect structures with PBEsol, and then, with r²SCAN, the best at each charge that the defect held. A relaxation stops, often at its first step in the second functional, once it is predicted to gain under 4 meV more in the first or 8 meV in the second, and that gain is counted. One that runs out of steps may have up to 50 meV left. The size correction (after Kumagai and Oba) uses a static permittivity of 9.4 to 16.0 by axis.", "VASP then ran DD-RSH-CAM on three of the defect's structures and on the perfect cell, with the atoms held. Those are the states that were stable in r²SCAN or might become so, and the hybrid hasn't tested any other charge. The valence-band top is the perfect cell's highest level, moved by r²SCAN's step from its k-point to the true top, and the gap of 6.0 eV is DD-RSH-CAM's by our DFT code. DD-RSH-CAM's share of exact exchange falls from 100% at short range to 24% at long range, which is the inverse of the crystal's electronic permittivity, and is half way between at 0.3 Å. Where a band edge is made of d levels whose shell isn't full, DD-RSH-CAM's gap can be far too wide: by 1 to 3 eV in the monoxides from MnO to NiO (Liu et al., 2020, J. Phys.: Condens. Matter 32, 015502). In our tests it is 0.7 eV too wide in TiO₂, whose shell is empty, and in LiCoO₂, whose cobalt has no moment, it is 6.5 eV where HSE06 gives 4.2.", "This Mg has no valence electron left to give once the defect's charge is −1, so at +1 the further holes are on the host's atoms, some of which may have formed a new bond. Only the nearest neighbours are listed, so longer bonds may be left out.", "The remaining notes are on the crystal's structure and ground state.", "In our tests on thirteen oxides of pentavalent V, the gap in r²SCAN was from 13% narrower than the measured one to 30% wider, and more often wider."], "caution": "Some of these results are doubtful; see the notes after them.", "values": {"host_band_gap_eV": 5.99, "stable_charges": [1, 0, -1], "further_charges_may_be_stable": true, "transition_levels": [{"charges": "+1/0", "above_valence_band_eV": 0.8, "below_conduction_band_eV": 5.19}, {"charges": "0/-1", "above_valence_band_eV": 1.82, "below_conduction_band_eV": 4.17}]}, "structure": {"origin_choice": 2, "cell": {"a": 7.016, "c": 6.215}, "sites": [["Lu", "4a", 0, 0.75, 0.125], ["V", "4b", 0, 0.25, 0.375], ["O", "16h", 0, 0.0631, 0.1996]], "relaxed_in": "r²SCAN", "starting_structure": "a measured one from the Crystallography Open Database"}, "ground_state": {"method": "r²SCAN", "program": "our DFT code", "energy_above_hull_meV_per_atom": 0, "magnetic_order": "none"}, "notes_on_the_results": {"notes": ["As the Fermi level rises through the gap, the defect's charge goes from +1 to 0, then −1. (+1/0) lies 0.80 eV above the valence-band top and 5.19 eV below the conduction-band bottom. (0/−1) lies 1.82 eV above the valence-band top and 4.17 eV below the conduction-band bottom.", "Counting from the valence-band top, the study from r²SCAN's energies, in HSE06's gap of 4.5 eV, has (0/−1) at 0.96 eV. That puts (0/−1) 3.52 eV below HSE06's conduction-band bottom. That study's energy at a charge of 0 isn't plain r²SCAN's, whose self-interaction tends to spread a carrier. The trapped hole's energy is taken from its orbital, as calculated in the same structure without that carrier.", "At a charge of −1, it has 8 O at 2.16 to 2.51 Å, where Lu had 8 O at 2.24 to 2.41 Å. At a charge of 0, with one unpaired electron and 87% of the atoms' spin on two O and one V, it has 6 O at 2.10 to 2.22 Å, where Lu had 8 O at 2.24 to 2.41 Å (of which 2 O are now 2.76 to 2.87 Å away), and lies 0.3 Å off the site. At a charge of +1, it has 8 O at 1.96 to 2.60 Å, where Lu had 8 O at 2.24 to 2.41 Å, and lies 0.4 Å off the site.", "At a charge of +1, DD-RSH-CAM leaves a force of 2.4 eV/Å, net of any in the perfect cell, on an atom, so that state might gain up to some tenths of an eV by relaxing. With self-interaction taken out, the study in r²SCAN traps a hole 0.96 eV from the valence-band top, at a charge of 0. Methods can differ by half an eV or more on such a carrier, even on one structure.", "No starting structure put a second hole into the first one's distortion, so a state with two may lie lower than any here, which would deepen its level or add one.", "In the study in r²SCAN, the last hole at a charge of +1 is bound hardly more deeply, if at all, than one that traps itself in the perfect crystal, which gains perhaps 0.29 eV with its self-interaction avoided. So it may belong or pass to the host, and that charge may not be stable."]}, "run_times": {"this_property": ["Our DFT code, r²SCAN DFPT permittivity and Born charges with their ground state (12 atoms, 4×4×4 k-mesh, further k-points of its own for the field's response): 43 s on 4 vCPUs (Intel Xeon).", "Our DFT code, RPA@r²SCAN dielectric matrix at one q-point with its ground state (12 atoms, 4 k-points, 638 empty bands, 150 eV screening cutoff): 16 s on 16 vCPUs (Intel Xeon).", "Our DFT code, DD-RSH-CAM single point (12 atoms, 32 k-points): 13 s on 16 vCPUs (AMD EPYC).", "Our DFT code, r²SCAN single point (12 atoms, 4×4×4 k-mesh): 7 s on 4 vCPUs (AMD EPYC).", "Our DFT code, HSE06 single point (12 atoms, 32 k-points): 12 s on 16 vCPUs (AMD EPYC).", "Our DFT code, r²SCAN single point with band energies (12 atoms, 5×5×5 k-mesh, bands at 4 k-points): 6 s on 4 vCPUs (AMD EPYC).", "Our DFT code, r²SCAN DFPT Γ-point phonons, permittivity and Born charges with their ground state (12 atoms, 4×4×4 k-mesh, further k-points of its own for the field's response): 11 s on 16 vCPUs (AMD EPYC).", "pydefect, finite-size charge corrections, 15 runs: 2 to 3 s each on 4 vCPUs, summing to 32 s.", "Its runs, timed or not, include those on the perfect crystal, and the semilocal search for the defect's structures."]}}